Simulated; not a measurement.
{"formula": "MnCoGe", "space_group": "P3m1", "property": "surface energy and work function", "of": {"face": "(0 0 0 1)", "terminations": ["Ge, with Co at 0.23 Å, Mn at 1.41 Å and Ge at 2.73 Å beneath it as cut", "Mn, with Co at 1.18 Å beneath it as cut"]}, "method": {"name": "r²SCAN on a slab", "program": "dft", "known_error": "In our r²SCAN tests on four faces of Fe and Ni, work functions were 0.25 to 1.0 eV too low, and Fe's mean surface energy matched measurement; other magnets' are untested."}, "notes": ["Those differ slightly, which adds to the error of any difference between the runs, and can by itself fail a check.", "The slab was started in the crystal's magnetic order, and no other was tried at the face.", "The surface stress is rough: in our test on one face of a metal, it went from 0.8 to 1.9 N/m with the mesh and the thickness.", "The moments are sizes, for each element's outermost atoms, however deep those lie. Each is within a sphere whose radius is about 0.4 of its atom's shortest bond, so a change in that bond at the face changes the value by that alone.", "The cut breaks 21.1 Mn–Co (2.79 Å), 21.1 Mn–Ge (2.67 Å), 14.1 Co–Ge (2.47 to 2.91 Å) and 7.0 Mn–Mn (2.70 Å) bonds per nm², for the two new faces together.", "The slab's two sides differ, so its energy and stress are their means, and any pair of numbers is in the order of the terminations.", "The slab is bare and stoichiometric. A learned potential (PET-OMat) chose its cut and starting positions, from which r²SCAN relaxed it, with its middle held. A reconstruction may have been missed, and no other thickness was tried.", "The remaining notes are on the crystal's structure and ground state.", "r²SCAN puts the magnetic metals Cr, Fe and Co too low in energy beside many of their compounds, so one that has been made can seem unstable, most of all where that element is among its competing phases.", "r²SCAN can give a metal moments that are too large, or that the real one lacks, and can choose the wrong order.", "r²SCAN's large moments on Mn made several metals' volumes over 5% too large in our tests."], "caution": "The crystal's structure or ground state is in some doubt; see the notes after the results.", "structure": {"cell": {"a": 4.05, "c": 5.414}, "sites": [["Mn", "1a", 0, 0, 0], ["Mn", "1a", 0, 0, 0.4982], ["Co", "1b", "1/3", "2/3", 0.218], ["Co", "1c", "2/3", "1/3", 0.7158], ["Ge", "1b", "1/3", "2/3", 0.7558], ["Ge", "1c", "2/3", "1/3", 0.2599]], "relaxed_in": "r²SCAN", "starting_structure": "a calculated one from the Materials Project", "slab": {"atoms": 12, "thickness_A": 10.8, "surface_cell": {"a": 4.05, "b": 4.05, "gamma": 120.0}}}, "values": {"mean_surface_energy_J_per_m2": 1.32, "work_function_eV": [4.64, 2.94], "mean_tensile_surface_stress_averaged_over_directions_N_per_m": 0.0, "outer_atoms_move_out_from_slab_middle_A": [{"Ge": -0.15}, {"Mn": -0.16}], "moment_within_spheres_of_topmost_atoms_μB": [{"Co": 1.18, "Mn": 3.37}, {"Co": 1.13, "Mn": 3.92}], "their_moment_within_spheres_in_the_crystal_μB": [{"Co": 1.03, "Mn": 3.54}, {"Co": 0.91, "Mn": 3.54}]}, "ground_state": {"method": "r²SCAN", "program": "dft", "energy_above_hull_meV_per_atom": 66, "magnetic_order": "antiferromagnetic", "kind_of_order_is_decided_in_this_method": false}, "notes_on_the_results": {"notes": ["Another cut of this face gives 1.42 J/m², as the mean of its two sides.", "The remaining notes are on the crystal's structure and ground state.", "The crystal's structure is within 0.1 Å of space group P6_3mc.", "The crystal's relaxation began in space group P6_3/mmc with 6 atoms in the primitive cell, and didn't keep that symmetry.", "The crystal lies 66 meV per atom above another structure of this formula, one built by analogy with a form of MnRhGe, in space group Ima2.", "Another structure of this formula, one from the Materials Project in space group Pnma, lies 45 meV per atom below the crystal.", "The magnetic order is undecided, since the lowest states are too close to rank with confidence.", "Against the structure on which the magnetic orders were first compared, the lowest one's relaxation strains the crystal by up to 1.4% and shifts atoms by up to 0.14 Å."]}, "run_times": {"this_property": ["The learned potential PET-OMat, first guess at the structure, which DFT may not use (12 atoms): 9 s on 4 vCPUs (AMD EPYC).", "The learned potential PET-OMat, screening and relaxations of candidate slabs, 3 runs (at most 96 atoms): from 30 s (1 face) to 5.7 min (12 faces) on 16 vCPUs (AMD EPYC), summing to 8.1 min.", "r²SCAN relaxation in a fixed cell, 3 runs (spin-polarised, cell with vacuum): from 23 s (12 atoms, 81 k-points, 5 steps) to 4.9 min (60 atoms, 27 k-points, 7 steps) on 16 vCPUs (AMD EPYC), summing to 5.8 min.", "r²SCAN single point, 5 runs (spin-polarised): from 21 s (12 atoms, 196 k-points, cell with vacuum) to 3.3 min (36 atoms, 70 k-points, cell with vacuum) on 16 vCPUs (AMD EPYC), summing to 7.8 min.", "r²SCAN single point (60 atoms, 56 k-points, spin-polarised, cell with vacuum): 4.9 min on 32 vCPUs (AMD EPYC).", "r²SCAN relaxation in a fixed cell (36 atoms, 36 k-points, spin-polarised, cell with vacuum, 6 steps): 42 min on 16 vCPUs (AMD EPYC).", "r²SCAN single point (12 atoms, 1,736 k-points, spin-polarised): 8.5 min on 16 vCPUs (AMD EPYC).", "Together these used 22 vCPU-hours.", "These runs were for 4 cuts of its faces together."]}}